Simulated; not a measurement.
{"formula": "BaCu2Se2", "space_group": "Pnma", "property": "point defect", "of": {"defect": "Cu vacancy", "site": ["Cu", "4c", 0.0555, 0.25, 0.8885]}, "method": {"name": "HSE06 supercell at one k-point, with the atoms held where r²SCAN left them after a search in PBEsol, and corrected for its size", "program": "VASP 6.6.1, with our DFT code for the band gap and the permittivities, and pydefect 0.10.1 for the correction"}, "notes": ["Charges from +1 to −1 were calculated, in a supercell of 60 atoms whose images lie 9.6 Å apart. There, at one mean-value k-point, away from Γ, VASP relaxed nine defect structures with PBEsol, and then, with r²SCAN, the best at each charge that the defect held. A relaxation stops, often at its first step in the second functional, once it is predicted to gain under 4 meV more in the first or 8 meV in the second, and that gain is counted. One that runs out of steps may have up to 50 meV left. The size correction (after Kumagai and Oba) uses a static permittivity of 15.8 to 17.5 by axis. Of two sites it is on the one that is lowest at a charge of −1, by 0.01 eV in PBEsol. Its other charges were started only there, and on another site its levels may differ.", "A shallow level's depth isn't the hybrid's own, since the model takes its mass and permittivity from the study in r²SCAN.", "The remaining notes are on the crystal's structure and ground state.", "r²SCAN puts Cu's and Ag's filled d levels too high, so such a compound's gap is typically 0.6 to 1.1 eV too narrow, and can close."], "caution": "Some of these results are doubtful; see the notes after them.", "structure": {"cell": {"a": 9.576, "b": 4.198, "c": 10.783}, "sites": [["Ba", "4c", 0.2414, 0.25, 0.1772], ["Cu", "4c", 0.0555, 0.25, 0.8885], ["Cu", "4c", 0.0783, 0.25, 0.4572], ["Se", "4c", 0.341, 0.25, 0.4608], ["Se", "4c", 0.4788, 0.25, 0.8309]], "relaxed_in": "r²SCAN", "starting_structure": "a measured one from the Crystallography Open Database"}, "values": {"host_band_gap_eV": 1.69, "stable_charges": [0, -1], "transition_levels": [{"charges": "0/-1", "above_valence_band_eV": 0.03, "below_conduction_band_eV": 1.66, "kind": "shallow acceptor"}]}, "ground_state": {"method": "r²SCAN", "program": "our DFT code", "energy_above_hull_meV_per_atom": 1, "magnetic_order": "none"}, "notes_on_the_results": {"notes": ["VASP then ran HSE06 on two of the defect's structures and on the perfect cell, with the atoms held. Those are the states that were stable in r²SCAN or might become so, and the hybrid hasn't tested any other charge. The valence-band top is the perfect cell's highest level, moved by r²SCAN's step from its k-point to the true top, and the gap of 1.7 eV is HSE06's by our DFT code.", "As the Fermi level rises through the gap, the defect's charge goes from 0 to −1. (0/−1) is shallow: no deeper state of its hole was found, and a hydrogen-like model with a calculated band mass of 0.51 free-electron masses binds it by roughly 0.025 eV. No positive state was found to be stable in the gap.", "Counting from the valence-band top, the study from r²SCAN's energies, in the same gap, has (0/−1) shallow, about 0.025 eV from the valence-band top by a hydrogen-like model.", "At a charge of −1, its 4 nearest Se (at first 2.45 to 2.62 Å away) move about 0.05 Å outwards.", "In HSE06 some of the charge is in a band at a charge of 0, so that state is left out.", "These further numbers aren't settled. A state at a charge of 0 isn't counted, since some of the charge is in a band. If it is counted, then by HSE06's own states, at 0 and −1, (0/−1) lies 0.02 eV inside the valence band. The energy of so spread a hole depends on the cell. At its one k-point, the perfect crystal's highest filled level lies 0.22 eV below the valence-band top, and the hole gains up to 0.10 eV by exchange with itself.", "The remaining notes are on the crystal's structure and ground state.", "An estimate puts this formula's other structure higher. It rests on a stored DFT result in our DFT code's r²SCAN+D3, shifted by a fit to the scale of our DFT code's r²SCAN. Only the shift depends on a structure that a learned potential relaxed."], "on_the_method": {"known_error": "This sort of defect wasn't checked systematically, but donors' levels deeper than 0.1 eV were 0.3 eV from measured ones on average, and anion vacancies' 0.5 eV."}}, "run_times": {"this_property": ["Our DFT code, r²SCAN single point (20 atoms, 24 k-points): 17 s on 4 vCPUs (AMD EPYC).", "Our DFT code, HSE06 single point (20 atoms, 63 k-points): 2.5 min on 32 vCPUs (AMD EPYC).", "Our DFT code, r²SCAN single point with band energies (20 atoms, 63 k-points, bands at 4 k-points): 33 s on 4 vCPUs (AMD EPYC).", "Our DFT code, r²SCAN DFPT Γ-point phonons, permittivity and Born charges with their ground state (20 atoms, 60 k-points, 220-point k-mesh for the density and further k-points of its own for the field's response): 11 min on 16 vCPUs (AMD EPYC).", "pydefect, finite-size charge corrections, 9 runs: 2 to 3 s each on 4 vCPUs (Intel Xeon), summing to 21 s.", "Its runs, timed or not, include those on the perfect crystal, and the semilocal search for the defect's structures."]}}